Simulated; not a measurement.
{"formula": "Ag3O", "space_group": "P2_1/m", "property": "optical response and colour of a metal", "method": {"name": "r²SCAN", "program": "dft", "known_error": "In our tests on 21 metals, its reflectance near 633 nm missed the measured one by 4 percentage points in the median, but by 19 to 28 in copper, TiN and AuAl₂, and in an earlier test by 38 in VN."}, "notes": ["The spectrum is that of independent particles, without local fields or spin–orbit coupling. The free electrons' damping isn't calculated, but taken as 0.1 eV. The transitions between bands are smeared by 0.1 eV, and their lifetimes, which would smooth peaks and dips, are left out.", "A reflectance is a flat surface's at normal incidence, and the colour is that of its mirror reflection in daylight. They and ε are means over polarisations. The film is free-standing and has that mean ε, and the sunlight is AM1.5G. The sphere is far smaller than the wavelength, and a value for a range is a mean over photon energy.", "r²SCAN puts the filled d bands of Ag too high, so any transitions from them begin too low, in a true metal by some tenths of an eV.", "The lowest plasmon is taken as the first energy at which ε₁ rises through zero with an ε₂ under 2, or under 5 if that zero is sharp."], "values": {"unscreened_plasma_energy_of_free_electrons_eV": 3.31, "least_unscreened_plasma_energy_over_polarisations_eV": 2.03, "polarisation_of_plasmon_and_onset": "in the direction in which the crystal conducts best", "lowest_plasmon_eV": null, "interband_onset_eV": null, "reflectance_percent": {"450 nm": 34, "550 nm": 34, "633 nm": 34, "650 nm": 35}, "permittivity_at_633_nm": {"ε1": 4.7, "ε2": 8.9}, "interband_ε2": {"0.5 eV": 9.9, "0.75 eV": 8.9, "1 eV": 7.2, "1.25 eV": 8.6, "1.5 eV": 9.5, "2 eV": 8.7, "3 eV": 7.5, "5 eV": 5.1}, "colour_CIELAB": {"L*": 65, "a*": 0, "b*": 0, "C*": 0}, "sunlight_absorbed_by_an_opaque_piece_percent": 60, "daylight_through_a_10_nm_film_percent": 43, "width_of_hyperbolic_range_eV": 0.38, "absorption_of_a_small_sphere_in_water_um2_per_um3": {"400 to 700 nm": 18, "700 to 1350 nm": 9.8}, "mean_interband_ε2_from_800_to_2500_nm": 8.7}, "structure": {"cell": {"a": 6.187, "b": 2.985, "c": 6.733, "beta": 104.16}, "sites": [["Ag", "2e", 0.0833, 0.25, 0.3604], ["Ag", "2e", 0.2167, 0.25, 0.952], ["Ag", "2e", 0.6079, 0.25, 0.3312], ["O", "2e", 0.6898, 0.25, 0.7747]], "relaxed_in": "r²SCAN", "starting_structure": "a calculated one from the Alexandria database"}, "ground_state": {"method": "r²SCAN", "program": "dft", "energy_above_hull_meV_per_atom": 49, "magnetic_order": "none"}, "notes_on_the_results": {"notes": ["The free electrons' plasma energy is 3.31 eV (4.8 along b, 2.5 along a and 2.0 perpendicular to the ab plane). The plasmon is given for light polarised in the direction in which the crystal conducts best. That polarisation's ε₁ first rises through zero at 1.84 eV, but with an ε₂ of 5.5 that is too damped to count as a plasmon. That polarisation has no plasmon up to 24 eV.", "Up to 8 eV, the mean ε₂ of the transitions between bands has local peaks of 11 at 0.6 eV and 9.5 at 1.6 eV. For light polarised in the direction in which the crystal conducts best, the ε₂ of the transitions between bands is already over 1 at 0.3 eV, the lowest energy that is looked at, so no onset is given.", "At 633 nm, by axis, ε is 0.91 + 4.9i along b, 5.1 + 12i at 12° from a and 8.2 + 9.9i at 27° from c. Depending on the polarisation, the reflectance runs from 27 to 40%, a contrast of 13 points.", "The absorption of a small sphere of it in water has no strong, clear peak between 0.5 and 5 eV, but rises to 62 μm² per μm³ by 5 eV. The sphere's plasmon needs ε₁ near −3.5 and a small ε₂.", "From 0.84 eV to 1.22 eV the crystal is hyperbolic: ε₁ is negative for one polarisation and positive for another, and in both larger in size than ε₂. The loss matters least at 0.96 eV, where ε is −15 + 8.0i along b and 9.5 + 6.7i at 4° from a. Its lower end is set by the positive ε₁, and just beyond it ε is 5.7 + 6.0i at 15° from a. Its upper end is set by the negative ε₁, and just beyond it ε is −6.4 + 6.5i along b.", "The remaining notes are on the crystal's structure and ground state.", "The crystal lies 49 meV per atom above another structure of this formula, a measured one (COD 7109278) in space group P-31m."]}, "run_times": {"this_property": ["r²SCAN single point with independent-particle optics (8 atoms, 480 k-points, 240-point k-mesh for the optics, 102 bands, k·p interpolation between the k-points): 69 s on 4 vCPUs (Intel Xeon)."]}}